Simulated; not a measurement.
{"formula": "Sr2BiScO6", "space_group": "P2_1/c", "property": "point defect", "of": {"defect": "Sn on Bi's site"}, "method": {"name": "HSE06 supercell at one k-point, with the atoms held where r²SCAN left them after a search in PBEsol, and corrected for its size", "program": "VASP 6.6.1, with our DFT code for the band gap and the permittivities, and pydefect 0.10.1 for the correction", "known_error": "Only two deep acceptors' levels were checked, which were 0.06 and 0.13 eV deeper than measured; it binds localised holes less deeply than our study in r²SCAN, by up to 2 eV in the widest gaps."}, "notes": ["Charges from +3 to −1 were calculated, in a supercell of 80 atoms whose images lie 11.6 Å apart. There, at one mean-value k-point, away from Γ, VASP relaxed 14 defect structures with PBEsol, and then, with r²SCAN, the best at each charge that the defect held. A relaxation stops, often at its first step in the second functional, once it is predicted to gain under 4 meV more in the first or 8 meV in the second, and that gain is counted. One that runs out of steps may have up to 50 meV left. The size correction (after Kumagai and Oba) uses a static permittivity of 19 to 22 by axis.", "This Sn has no valence electron left to give once the defect's charge is −1, so at +1 the further holes are on the host's atoms, some of which may have formed a new bond. Only the nearest neighbours are listed, so longer bonds may be left out.", "The remaining notes are on the crystal's structure and ground state.", "The gap in r²SCAN is typically 20 to 30% too narrow, by our tests."], "caution": "Some of these results are doubtful; see the notes after them.", "values": {"host_band_gap_eV": 3.71, "stable_charges": [2, 1, -1], "transition_levels": [{"charges": "+2/+1", "above_valence_band_eV": 0.07, "below_conduction_band_eV": 3.64}, {"charges": "+1/-1", "above_valence_band_eV": 0.83, "below_conduction_band_eV": 2.87}]}, "structure": {"cell": {"a": 5.784, "b": 5.827, "c": 10.031, "beta": 125.2}, "sites": [["Sr", "4e", 0.2572, 0.0334, 0.7501], ["Bi", "2a", 0, 0, 0], ["Sc", "2d", 0.5, 0, 0.5], ["O", "4e", 0.1758, 0.0187, 0.2499], ["O", "4e", 0.2512, 0.7135, 0.0391], ["O", "4e", 0.3257, 0.2134, 0.0391]], "relaxed_in": "r²SCAN", "starting_structure": "a calculated one from the Alexandria database"}, "ground_state": {"method": "r²SCAN", "program": "our DFT code", "energy_above_hull_meV_per_atom": 0, "magnetic_order": "none"}, "notes_on_the_results": {"notes": ["VASP then ran HSE06 on six of the defect's structures and on the perfect cell, with the atoms held. Those are the states that were stable in r²SCAN or might become so, and the hybrid hasn't tested any other charge. The valence-band top is the perfect cell's highest level, moved by r²SCAN's step from its k-point to the true top, and the gap of 3.7 eV is HSE06's by our DFT code. These values leave out spin–orbit coupling, which widens the ground state's gap by 0.04 eV.", "As the Fermi level rises through the gap, the defect's charge goes from +2 to +1, then −1. (+2/+1) lies 0.07 eV above the valence-band top and 3.64 eV below the conduction-band bottom. (+1/−1) lies 0.83 eV above the valence-band top and 2.87 eV below the conduction-band bottom. It takes more than one electron at once (negative U), and there the charge 0 lies 0.11 eV higher.", "Counting from the valence-band top, the study from r²SCAN's energies, in the same gap, has (+1/0) unsettled at 0.36 eV; (0/−1) at 1.00 eV. That study's energy at a charge of 0 isn't plain r²SCAN's, whose self-interaction tends to spread a carrier. The trapped hole's energy is taken from its orbital, as calculated in the same structure without that carrier.", "At a charge of −1, it has 6 O at 2.07 Å, where Bi had 6 O at 2.10 Å. At a charge of +1, it has 6 O at 1.98 to 2.19 Å, where Bi had 6 O at 2.10 Å, and one O atom has moved 1.0 Å off its site. At a charge of +2, with one unpaired electron and 45% of the atoms' spin on two O, it has 6 O at 1.97 to 2.18 Å, where Bi had 6 O at 2.10 Å, and one O atom has moved 1.0 Å off its site.", "At a charge of +2, HSE06 leaves a force of 0.9 eV/Å, net of any in the perfect cell, on an atom, so that state might gain up to some tenths of an eV by relaxing. With self-interaction taken out, the study in r²SCAN traps a hole 1.00 eV from the valence-band top, at a charge of 0. Methods can differ by half an eV or more on such a carrier, even on one structure.", "That near the valence-band top, and at so high a charge, (+2/+1) may not lie in the gap at all, given the error of the correction for the cell's size.", "In the study in r²SCAN, the last hole at a charge of +2 is bound hardly more deeply, if at all, than one that traps itself in the perfect crystal, which gains 0.48 eV with its self-interaction avoided. So it may belong or pass to the host, and that charge may not be stable. In such a compound of Bi, HSE06's gap may be too wide as well as too narrow, and the levels' depths err with it."]}, "run_times": {"this_property": ["Our DFT code, r²SCAN single point (20 atoms, 36 k-points): 10 s on 4 vCPUs (Intel Xeon).", "Our DFT code, HSE06 single point with band energies (20 atoms, 36 k-points, bands at 5 k-points): 91 s on 16 vCPUs (Intel Xeon).", "Our DFT code, r²SCAN single point with band energies (20 atoms, 64 k-points, bands at 4 k-points): 52 s on 4 vCPUs (Intel Xeon).", "Our DFT code, r²SCAN DFPT Γ-point phonons, permittivity and Born charges with their ground state (20 atoms, 60 k-points, 144-point k-mesh for the field's response in a reduced basis): 12 min on 16 vCPUs (Intel Xeon).", "pydefect, finite-size charge corrections, 26 runs: 2 to 3 s each on 4 vCPUs (AMD EPYC), summing to 61 s.", "Its runs, timed or not, include those on the perfect crystal, and the semilocal search for the defect's structures."]}}